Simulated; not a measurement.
{"formula": "Zr2CuAs3", "space_group": "P-4m2", "property": "electric field gradients and quadrupole couplings", "method": {"name": "r²SCAN", "program": "dft", "known_error": "In our tests on 74 crystals, 83 quadrupole couplings of various elements lay typically 10% from the measured ones, and within 25% four times in five, though small ones can be far off."}, "notes": ["The gradients are for atoms at rest. Vzz is the tensor's principal value of largest size. A coupling is the size of eQVzz/h, for the isotope's tabulated quadrupole moment Q (Stone, IAEA, INDC(NDS)-0833, 2021). A site's number counts its element's sites in the structure's order."], "caution": "Some of these results are doubtful; see the notes after them.", "values": {"sites": {"Zr": {"Vzz_1e21_V_per_m2": 4.5, "asymmetry": 0.51, "isotope": "91Zr", "quadrupole_coupling_size_MHz": 19.2, "highest_NQR_line_MHz": 5.49}, "Cu": {"Vzz_1e21_V_per_m2": 5.52, "asymmetry": 0.0, "Vzz_axis": "along c", "isotope": "63Cu", "quadrupole_coupling_size_MHz": 29.4, "highest_NQR_line_MHz": 14.7}, "As1": {"Vzz_1e21_V_per_m2": -11.3, "asymmetry": 0.0, "isotope": "75As", "quadrupole_coupling_size_MHz": 84.8, "highest_NQR_line_MHz": 42.4}, "As2": {"Vzz_1e21_V_per_m2": 5.91, "asymmetry": 0.69, "isotope": "75As", "quadrupole_coupling_size_MHz": 44.5, "highest_NQR_line_MHz": 24.0}}}, "structure": {"cell": {"a": 3.704, "c": 8.074}, "sites": [["Zr", "2g", 0, 0.5, 0.274], ["Cu", "1a", 0, 0, 0], ["As", "1b", 0.5, 0.5, 0], ["As", "2g", 0, 0.5, 0.6308]], "relaxed_in": "r²SCAN", "starting_structure": "a calculated one from the Alexandria database"}, "ground_state": {"method": "r²SCAN", "program": "dft", "energy_above_hull_meV_per_atom": 111, "magnetic_order": "none"}, "notes_on_the_results": {"notes": ["By Löwdin's projections, Cu's d orbitals hold 9.70 electrons, and dxy + dx²−y² − (dxz + dyz)/2 − dz² is −0.02, with z along the axis of Vzz. These counts move charge from anions to cations, so they compare only between sites with like neighbours, and to about 0.03 electron. A positive imbalance makes Vzz more positive, but uneven p orbitals, which aren't counted, often outweigh it.", "At Zr, As1 and As2, a coarser mesh of k-points may change the gradient by up to a quarter, or by 0.04 × 10²¹ V/m² where it is small."]}, "run_times": {"this_property": ["r²SCAN single point with electric field gradients (6 atoms, 3,388 k-points): 15 s on 16 vCPUs (AMD EPYC).", "r²SCAN single point with electric field gradients (6 atoms, 1,620 k-points): 50 s on 4 vCPUs (Intel Xeon).", "r²SCAN single point (6 atoms, 768 k-points): 63 s on 4 vCPUs (Intel Xeon).", "Together these used 12 vCPU-minutes."]}}